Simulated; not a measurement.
{"formula": "Ba2HfF8", "space_group": "Cm", "property": "relaxed structure and formation energy", "method": {"name": "r²SCAN", "program": "dft", "known_error": "On oxides and halides in our tests, it missed measured formation enthalpies by 0.07 eV per atom and volumes by 1% on average. Its competing phases and elements may have used any of our builds. Put on one zero, their energies agreed within 0.13 meV per atom in nine of ten, but about one magnetic run in fifty ended in another state."}, "notes": ["A learned potential took the relaxation's first steps, and DFT finished it. No distortion of lower symmetry was looked for, except any that an order of spins or orbitals brings, so the crystal may be unstable against one.", "The values with spin–orbit coupling rest on a further run, with no atom moved. All the others leave it out.", "The hull is built from a list of measured and predicted phases of these elements, in the same method. Most of those were relaxed by a learned potential and then loosely by DFT, which in a few left the potential's cell as it was.", "In our tests the cohesive energies of 22 transition metals missed by 0.4 eV per atom on average, and a compound carries its elements' errors in proportion.", "A label such as F1 counts that element's sites, in the structure's order.", "The formation energy is relative to bcc Ba, hcp Hf and F₂ molecules.", "The gap of a halide in r²SCAN is typically 25 to 35% too narrow, by our tests."], "values": {"formation_energy_eV_per_atom": -4.173, "energy_above_hull_meV_per_atom": 59, "cohesive_energy_eV_per_atom": 5.76, "band_gap_eV": 7.22, "gap_is_direct": true, "least_direct_gap_eV": 7.22, "density_g_per_cm3": 5.92, "volume_Å3_per_atom": 15.44, "magnetic_order": "none", "formation_energy_with_spin_orbit_eV_per_atom": -4.171, "band_gap_with_spin_orbit_eV": 7.19, "least_direct_gap_with_spin_orbit_eV": 7.19, "dimensions_of_bonding": 3, "is_polar": true, "nearest_neighbours_Å": {"Hf–F": 2.01, "Ba–F": 2.61}, "neighbours": {"Ba": "9 F at 2.61 to 2.84 Å [1 more F at 3.28 Å]", "Hf": "7 F at 2.01 to 2.26 Å", "F1, F4 and F5": "1 Hf at 2.01 to 2.04 Å and 2 Ba at 2.66 to 2.84 Å", "F2": "2 Hf at 2.12 and 2.26 Å (146° apart)", "F3": "4 Ba at 2.61 to 2.83 Å"}, "shortest_distances_of_other_pairs_Å": {"Ba–Hf": 3.94}, "lowest_mixture_of_other_formulas": [{"formula": "Ba3HfF10", "space_group": "Cmcm", "share_of_atoms": 0.636, "formation_energy_eV_per_atom": -4.217, "structure_is_by_analogy": true}, {"formula": "BaHfF6", "space_group": "P2_1/c", "share_of_atoms": 0.364, "formation_energy_eV_per_atom": -4.192, "structure_is_by_analogy": true}], "energy_above_that_mixture_meV_per_atom": 35}, "structure": {"cell": {"a": 6.472, "b": 15.354, "c": 4.185, "beta": 125.24}, "sites": [["Ba", "4b", 0, 0.1666, 0], ["Hf", "2a", 0.4895, 0, 0.0736], ["F", "2a", 0.1767, 0, 0.0805], ["F", "2a", 0.6103, 0, 0.6642], ["F", "4b", 0.0032, 0.271, 0.4946], ["F", "4b", 0.2701, 0.4101, 0.305], ["F", "4b", 0.2982, 0.1046, 0.748]], "relaxed_in": "r²SCAN", "before_relaxation": {"source": "a calculated one from the Alexandria database", "space_group": "Cm", "cell": {"a": 6.503, "b": 15.959, "c": 4.199, "beta": 124.9}, "sites": [["Ba", "4b", 0, 0.1642, 0], ["Hf", "2a", 0.4881, 0, 0.0675], ["F", "2a", 0.1763, 0, 0.0734], ["F", "2a", 0.6067, 0, 0.6586], ["F", "4b", 0.0045, 0.267, 0.4984], ["F", "4b", 0.2657, 0.4123, 0.3023], ["F", "4b", 0.2987, 0.1015, 0.7433]]}}, "notes_on_the_results": {"notes": ["Through its 9 F, Ba shares faces with 2 Ba, edges with 4 Ba and 1 Hf, and corners with 3 Ba and 3 Hf. Through its 7 F, Hf shares edges with 2 Ba, and corners with 6 Ba and 2 Hf.", "The crystal lies 59 meV per atom above another structure of this formula, one built by analogy with a form of Ba₂ZrF₈, in space group Pnma. That structure has a formation energy of −4.231 eV per atom and 14.7 Å³ per atom, and is listed with 44 atoms in its primitive cell. On its own mesh of k-points, that structure's gap is 7.7 eV in r²SCAN.", "No moments survive from a start with parallel spins.", "The band gap is direct, at Γ."]}, "run_times": {"relaxation_and_ground_state": ["The learned potential PET-MAD, first guess at the structure, which DFT may not use (11 atoms): 14 s on 4 vCPUs (AMD EPYC).", "r²SCAN single point, 3 runs (11 atoms): from 10 s (36 k-points) to 27 s (240 k-points) on 4 vCPUs (AMD EPYC), summing to 55 s.", "r²SCAN relaxation (11 atoms, 60 k-points, 5 steps): 19 s on 4 vCPUs (AMD EPYC).", "r²SCAN single point with band energies, 2 runs (11 atoms, 60 k-points): 16 s (bands at 20 k-points) and 27 s (bands at 104 k-points) on 4 vCPUs (AMD EPYC).", "r²SCAN+SOC single point with band energies (11 atoms, 36 k-points, bands at 10 k-points): 10 s on 16 vCPUs (AMD EPYC).", "Together these used 11 vCPU-minutes."]}}